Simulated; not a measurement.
{"formula": "PbO", "space_group": "P4/nmm", "property": "point defect", "of": {"defect": "F on O's site"}, "method": {"name": "DD-RSH-CAM supercell at one k-point, with the atoms relaxed from where r²SCAN+rVV10 left them after a search in PBEsol, and corrected for its size, with r²SCAN+rVV10's changes of energy in a larger supercell of 100 atoms", "program": "VASP 6.6.1, with our DFT code for the band gap and the permittivities, and pydefect 0.10.1 for the correction", "known_error": "Seventeen donors' levels were 0.19 eV from measured ones on average, but the six deeper than 0.1 eV were 0.4 off and the worst 1.7; those tests had no larger supercell and no relaxation in the hybrid."}, "notes": ["Charges from +1 to −1 were calculated, in a supercell of 48 atoms whose images lie 10.2 Å apart. There, at one mean-value k-point, away from Γ, VASP relaxed eleven defect structures with PBEsol, and then, with r²SCAN+rVV10, the best at each charge that the defect held. A relaxation stops, often at its first step in the second functional, once it is predicted to gain under 4 meV more in the first or 8 meV in the second, and that gain is counted. One that runs out of steps may have up to 50 meV left. The size correction (after Kumagai and Oba) uses a static permittivity of 8.5 to 19.5 by axis.", "Only the nearest neighbours are listed, so longer bonds may be left out.", "The remaining notes are on the crystal's structure and ground state.", "The gap in r²SCAN+rVV10 is typically 20 to 30% too narrow, by our tests."], "caution": "Some of these results are doubtful; see the notes after them.", "structure": {"origin_choice": 2, "cell": {"a": 3.979, "c": 5.012}, "sites": [["Pb", "2c", 0.25, 0.25, 0.2363], ["O", "2a", 0.75, 0.25, 0]], "relaxed_in": "r²SCAN+rVV10", "starting_structure": "a measured one from the Crystallography Open Database"}, "values": {"host_band_gap_eV": 2.37, "stable_charges": [1, 0], "further_charges_may_be_stable": true, "transition_levels": [{"charges": "+1/0", "above_valence_band_eV": 2.35, "below_conduction_band_eV": 0.02, "kind": "shallow donor"}]}, "ground_state": {"method": "r²SCAN+rVV10", "program": "our DFT code", "energy_above_hull_meV_per_atom": 0, "magnetic_order": "none"}, "notes_on_the_results": {"notes": ["VASP then relaxed the perfect cell and three of the defect's structures in DD-RSH-CAM, on the same lattice but without dispersion forces. The perfect cell's atoms moved by up to 0.04 Å, which gained 0.32 eV, and the defect's structures were given the same moves beforehand. The valence-band top is the perfect cell's highest level, moved by r²SCAN's step from its k-point to the true top. The gap of 2.37 eV is DD-RSH-CAM's by our DFT code on r²SCAN's structure, plus the 0.16 eV by which relaxing widened it at the cell's k-point. These values leave out spin–orbit coupling, which narrows the ground state's gap by 0.05 eV. DD-RSH-CAM's share of exact exchange falls from 100% at short range to 17% at long range, which is the inverse of the crystal's electronic permittivity, and is half way between at 0.4 Å.", "With r²SCAN+rVV10, VASP also relaxed the states that are stable or nearly so in a larger supercell, of 100 atoms whose images lie 12.9 Å apart, and corrected them likewise. That changed their energies by 0.00 eV at +1. DD-RSH-CAM wasn't run in that cell, and its energies at those charges are given the same changes.", "As the Fermi level rises through the gap, the defect's charge goes from +1 to 0. (+1/0) is shallow: no deeper state of its electron was found, and a hydrogen-like model with a calculated band mass of 0.34 free-electron masses binds it by roughly 0.021 eV. No negative state was found to be stable in the gap.", "Counting from the valence-band top, the study from r²SCAN+rVV10's energies, in HSE06's gap of 1.9 eV, has (+1/0) shallow, about 0.021 eV from the conduction-band bottom by a hydrogen-like model.", "At a charge of +1, it has 4 Pb at 2.43 Å and 4 O at 2.74 Å, where O had 4 Pb at 2.30 Å and 4 O at 2.81 Å.", "In DD-RSH-CAM some of the charge is in a band at a charge of 0, so that state is left out.", "The defect's own relaxation in DD-RSH-CAM gained 0.02 eV at +1 and 0.04 eV at −1.", "At a charge of −1 the extra electrons spread widely from each of the search's usual starting structures that settled in PBEsol, whose conduction band lies too low. So four distorted starting structures were relaxed again at a k-point where that band lies 0.38 eV higher. The lowest structure that kept those electrons localised wasn't the best at that charge back at the usual k-point. A DX centre isn't ruled out.", "These further numbers aren't settled. A state at a charge of 0 isn't counted, since some of the charge is in a band. If it is counted, then by DD-RSH-CAM's own states, at +1, 0 and −1, (+1/0) lies 0.39 eV inside the conduction band. The energy of so spread an electron depends on the cell. At its one k-point, the perfect crystal's lowest empty level lies 0.96 eV above the conduction-band bottom, and the electron gains up to 0.31 eV by exchange with itself.", "A shallow level's depth isn't the hybrid's own, since the model takes its mass and permittivity from the study in r²SCAN. In our tests on nine oxides of Zn, Cd or main-group metals, DD-RSH-CAM's gap was always wider than the measured one, by 0.7 eV on average. So this gap may be too wide, and levels may lie nearer one edge or both than is given."]}, "run_times": {"this_property": ["Our DFT code, r²SCAN DFPT permittivity and Born charges with their ground state (4 atoms, 192 k-points, further k-points of its own for the field's response): 17 s on 4 vCPUs (Intel Xeon Platinum 8259CL).", "Our DFT code, RPA@r²SCAN dielectric matrix at one q-point with its ground state (4 atoms, 4 k-points, 712 empty bands, 150 eV screening cutoff): 4 s on 4 vCPUs (AMD EPYC).", "Our DFT code, DD-RSH-CAM single point (4 atoms, 216 k-points): 20 s on 16 vCPUs (AMD EPYC).", "Our DFT code, DD-RSH-CAM's screened stand-in single point with band energies (4 atoms, 216 k-points, bands at 1 k-point): 31 s on 16 vCPUs (AMD EPYC).", "Our DFT code, r²SCAN single point, 2 runs (4 atoms): 4 s (108 k-points) and 4 s (490 k-points) on 4 vCPUs (Intel Xeon).", "Our DFT code, r²SCAN single point with band energies, 3 runs (4 atoms): from 3 s (108 k-points, bands at 89 k-points) to 5 s (216 k-points, bands at 4 k-points) on 4 vCPUs, summing to 12 s.", "Our DFT code, HSE06 single point with band energies (4 atoms, 108 k-points, bands at 1 k-point): 11 s on 16 vCPUs (AMD EPYC).", "Our DFT code, r²SCAN DFPT Γ-point phonons, permittivity and Born charges with their ground state (4 atoms, 192 k-points, further k-points of its own for the field's response): 22 s on 4 vCPUs (AMD EPYC).", "pydefect, finite-size charge corrections, 14 runs: 2 to 3 s each on 4 vCPUs, summing to 35 s.", "Its runs, timed or not, include those on the perfect crystal, and the semilocal search for the defect's structures."]}}